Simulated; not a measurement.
{"formula": "Cs5SbS4Br2", "space_group": "Amm2", "property": "effective masses", "method": {"name": "r²SCAN+rVV10 without spin–orbit coupling or phonons, as the bare bands' conductivity masses, averaged over each edge's carriers at 300 K", "program": "The DFT code and BoltzTraP2 26.3.1", "known_error": "We have no test on bands as narrow as its holes', whose masses depend strongly on the functional, and whose real carriers often hop as small polarons, while in our tests the electrons' masses of 12 semiconductors were 8% off HSE06's."}, "notes": ["A carrier's mass is the harmonic mean over directions.", "The distance to the next band is the least at one k-point, among the states within 0.1 eV of the edge.", "Coordinates of k are in the reciprocal axes of the conventional cell.", "The remaining notes are on the crystal's structure and ground state.", "The gap in r²SCAN+rVV10 is typically 20 to 30% too narrow, by our tests."], "caution": "Some of these results are doubtful; see the notes after them.", "values": {"electron_mass_mₑ": 2.2, "electron_masses_by_direction_mₑ": {"along c": 1.4, "along b": 1.9, "along a": 14}, "electron_density_of_states_mass_mₑ": 2.8, "effective_density_of_conduction_states_at_300_K_per_cm3": 1.2e+20, "conduction_bottom_at": "zone-boundary point k = (0, 1, 0)", "distance_to_the_next_conduction_band_eV": 1.0, "hole_mass_mₑ": 4.9, "hole_masses_by_direction_mₑ": {"along a": 2.0, "along b": 15, "along c": 25}, "hole_density_of_states_mass_mₑ": 13, "effective_density_of_valence_states_at_300_K_per_cm3": 1.2e+21, "valence_top_at": "zone-boundary point k = (0, 1, 0)", "distance_to_the_next_valence_band_eV": 0.0}, "structure": {"cell": {"a": 10.574, "b": 11.447, "c": 8.297}, "sites": [["Cs", "2a", 0, 0, 0], ["Cs", "8f", 0.2683, 0.1871, 0.4687], ["Sb", "2b", 0.5, 0, 0.9445], ["S", "4c", 0.3179, 0, 0.1063], ["S", "4e", 0.5, 0.1627, 0.7735], ["Br", "4d", 0, 0.2322, 0.7229]], "relaxed_in": "r²SCAN+rVV10", "starting_structure": "a calculated one from the Alexandria database"}, "ground_state": {"method": "r²SCAN+rVV10", "program": "dft", "energy_above_hull_meV_per_atom": 74, "magnetic_order": "none"}, "notes_on_the_results": {"notes": ["HSE06 puts the conduction bottom at Γ, so the electrons' masses may differ from these.", "HSE06 puts the valence top at zone-boundary point k = (0, 0.5, 0.5), so the holes' masses may differ from these."]}, "run_times": {"this_property": ["r²SCAN+rVV10 single point with band energies, 5 runs (12 atoms, 24 k-points): from 8 s (bands at 26 k-points) to 39 s (bands at 320 k-points) on 16 vCPUs (Intel Xeon), summing to 2.5 min.", "BoltzTraP2, band interpolation and Boltzmann transport (12 atoms, 6 bands, 408 irreducible k-points): 2 s on 4 vCPUs (AMD EPYC).", "Together these used 40 vCPU-minutes."]}}